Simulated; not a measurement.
{"formula": "CdS", "space_group": "Fm-3m", "property": "point defect", "of": {"defect": "P on S's site"}, "method": {"name": "HSE06 supercell at one k-point, with the atoms held where r²SCAN left them after a search in PBEsol, and corrected for its size", "program": "VASP 6.6.1, with our DFT code for the band gap and the permittivities, and pydefect 0.10.1 for the correction"}, "notes": ["The remaining notes are on the crystal's structure and ground state.", "A real form can lie above another if it is made at high pressure or temperature. DFT can also misrank two forms, as r²SCAN puts rutile above anatase, and hcp Co above bcc."], "caution": "Some of these results are doubtful; see the notes after them.", "values": {"host_band_gap_eV": 1.24}, "structure": {"cell": {"a": 5.453}, "sites": [["Cd", "4a", 0, 0, 0], ["S", "4b", 0.5, 0.5, 0.5]], "relaxed_in": "r²SCAN", "starting_structure": "a calculated one from the Materials Project"}, "ground_state": {"method": "r²SCAN", "program": "our DFT code", "energy_above_hull_meV_per_atom": 80, "magnetic_order": "none"}, "notes_on_the_results": {"notes": ["Charges from +3 to −1 were calculated, in a supercell of 54 atoms whose images lie 11.6 Å apart. There, at one mean-value k-point, away from Γ, VASP relaxed 19 defect structures with PBEsol, and then, with r²SCAN, the best at each charge that the defect held. A relaxation stops, often at its first step in the second functional, once it is predicted to gain under 4 meV more in the first or 8 meV in the second, and that gain is counted. One that runs out of steps may have up to 50 meV left. The size correction (after Kumagai and Oba) uses a static permittivity of 29.", "VASP then ran HSE06 on five of the defect's structures and on the perfect cell, with the atoms held. Those are the states that were stable in r²SCAN or might become so, and the hybrid hasn't tested any other charge. The valence-band top is the perfect cell's highest level, moved by r²SCAN's step from its k-point to the true top, and the gap of 1.2 eV is HSE06's by our DFT code.", "The study in r²SCAN has these doubts. The closed shell at a charge of +1 came out unstable beside a stable open one, from whose structure it wasn't started. So a lower form or spin of it may have been missed, and its energy and levels aren't settled. That charge may be the lowest in mid-gap, so the energy there isn't settled. The hybrid ran only on its structures, so a level beside a charge of +1 isn't settled here either.", "As the Fermi level rises through the gap, the defect's charge seems to go from +3 to −1. (+3/−1) isn't settled, and came out 0.92 eV above the valence-band top and 0.32 eV below the conduction-band bottom. It takes more than one electron at once (negative U), and there the charge +2 lies 0.28 eV higher by a hydrogen-like estimate, +1 lies 0.43 eV higher and 0 lies 0.12 eV higher.", "Counting from the valence-band top, the study from r²SCAN's energies, in the same gap, has (+3/0) at 0.76 eV; (0/−1) at 0.88 eV. Not all of that study's levels are settled.", "At a charge of −1, it has 6 Cd at 2.64 to 2.67 Å, where S had 6 Cd at 2.73 Å. At a charge of +3, it has 2 S at 2.12 to 2.15 Å and 2 Cd at 2.45 to 2.57 Å, where S had 6 Cd at 2.73 Å (of which 4 Cd are now 3.38 to 4.73 Å away), and lies 2.1 Å off the site, and one Cd atom has moved 0.9 Å off its site.", "At a charge of +3 it has moved so far that it is really an interstitial beside a vacancy. Only the nearest neighbours are listed, so longer bonds may be left out.", "The remaining notes are on the crystal's structure and ground state.", "The crystal lies 80 meV per atom above another structure of this formula, a measured one (COD 1011054) in space group P6_3mc.", "At its size, the gap in r²SCAN is typically 20 to 40% too narrow, by our tests, and can be under half the real one."], "on_the_method": {"known_error": "Only two deep acceptors' levels were checked, which were 0.06 and 0.13 eV deeper than measured."}}, "run_times": {"this_property": ["Our DFT code, r²SCAN single point (2 atoms, 6×6×6 k-mesh): 4 s on 4 vCPUs (Intel Xeon Platinum 8259CL).", "Our DFT code, HSE06 single point with band energies (2 atoms, 7×7×7 k-mesh, bands at 3 k-points): 32 s on 16 vCPUs (AMD EPYC).", "Our DFT code, r²SCAN single point with band energies (2 atoms, 432 k-points, bands at 4 k-points): 4 s on 4 vCPUs (AMD EPYC).", "Our DFT code, r²SCAN DFPT Γ-point phonons, permittivity and Born charges with their ground state (2 atoms, 7×7×7 k-mesh, further k-points of its own for the field's response): 11 s on 4 vCPUs (AMD EPYC).", "pydefect, finite-size charge corrections, 23 runs: 2 to 3 s each on 4 vCPUs (AMD EPYC), summing to 52 s.", "Its runs, timed or not, include those on the perfect crystal, and the semilocal search for the defect's structures."]}}